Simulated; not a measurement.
{"material": "amorphous Hf₅₆Zr₃₀La₉Si₅ oxide", "family": "amorphous high-κ oxides", "design": {"base": "Hf", "second": "La", "second_percent": 9, "third": "Zr", "third_percent": 30, "fourth": "Si", "fourth_percent": 5, "nitrogen": 0}, "nominal_atomic_percent": {"Hf": 18.95, "La": 3.05, "O": 66.16, "Si": 1.69, "Zr": 10.15}, "method": "One cell of this glass, which learned potentials quenched from the melt and DFT then relaxed. One cell's values scatter about the glass's. Springs kept the hot anions from pairing. So fast a quench leaves more disorder than a real glass has, and the composition may really crystallise or unmix. VASP then calculated the cells in r²SCAN+rVV10 at one k-point, without spin. A cell counts as relaxed if no force is over 0.15 eV/Å. A learned potential proposes how the ions follow a strain or a field, and directions in which it slides are pinned. That can leave one cell's modulus a fifth too high. The moduli are Voigt's averages, an upper bound. Neighbours are counted within 1.32 times the cation's usual distance to its three nearest anions, and their means are over the cations. The mean bond length averages each kind of bond's median. The formation energy is from the elements' crystals and molecules, whose runs had their own cutoff and k-meshes, with no correction. The electrons' responses are plain r²SCAN's. The spectrum is of independent electrons on a finer mesh, with the empty bands raised by HSE06's shift. Tauc's line is fitted where α is 30,000 to 200,000 per cm, and no gap is given where it ends well below the cells' lowest transitions. The index is at 633 nm, from ε∞ in a finite field, with that spectrum's dispersion.", "check_against_measurements": {"summary": "Against measurements on dense films and bulk glasses of oxides and oxynitrides, this method's mean error, and its root-mean-square error in a change, were: density 1% low and 5% (45 cases); Young's modulus 18% low and 21% (29 cases); index 1% high and 3% (34 cases); dielectric constant κ 3% low and 37% (76 cases); Tauc gap 13% low and 23% (31 cases, and 1 with no value). Over amorphous materials of all sorts, they were 1% high and 2% for 50 bond lengths, and 1% high and 13% for 53 coordination numbers. No formation energy or thermal conductivity was compared.", "properties": {"density": {"bar": "met", "least_change_taken_as_resolved": "12%"}, "Young's modulus": {"bar": "missed, with an error in a change of 21% (23% among films), against a bar of 11% and 64% for predicting no change", "least_change_taken_as_resolved": "26%"}, "refractive index": {"bar": "missed, with an error in a change of 4.1% among films, against a bar of 3.5% and 19% for predicting no change", "least_change_taken_as_resolved": "7%"}, "dielectric constant κ": {"bar": "missed, with an error in a change of 37% (45% among films), against a bar of 15% and 90% for predicting no change", "least_change_taken_as_resolved": "57%"}, "Tauc gap": {"bar": "missed, with an error in a change of 23%, against a bar of 9% and 39% for predicting no change", "least_change_taken_as_resolved": "26%"}, "mean bond length": {"bar": "missed, with an error in a change of 2.7% among films, against a bar of 2% and 22% for predicting no change", "least_change_taken_as_resolved": "4%"}, "mean coordination number": {"bar": "missed, with an error in a change of 13% (15% among films), against a bar of 10% and 69% for predicting no change", "least_change_taken_as_resolved": "17%"}}}, "known_limit": "In the comparison with measurements, five of nine films with much La or Zr had a calculated κ of 1.6 to 1.8 times the measured one, though two of LaLuO₃ had a third too little. So a rise in κ that comes from adding either may not be real.", "atoms_in_the_cell": {"Hf": 19, "La": 2, "O": 67, "Si": 2, "Zr": 11}, "density_g_per_cm3": 7.409, "youngs_modulus_gpa": 102.314, "mean_coordination": 6.324, "mean_bond_length_angstrom": 2.124, "formation_energy_ev_per_atom": -3.653, "static_dielectric_constant": 18.154, "refractive_index": 2.073, "tauc_gap_ev": 5.383, "bulk_modulus_gpa": 117.996, "shear_modulus_gpa": 37.741, "electronic_dielectric_constant": 4.169, "hse06_gap_between_levels_at_gamma_ev": 5.183, "failures": [], "structure_from_the_learned_potential": {"cubic_cell_side_angstrom": 10.94, "positions_angstrom": {"Hf": [[10.465, 2.254, 10.533], [8.436, 10.5, 8.771], [2.732, 0.527, 10.703], [1.769, 7.046, 5.976], [4.186, 7.602, 3.029], [10.01, 4.426, 7.986], [5.733, 8.483, 8.698], [9.104, 6.128, 2.751], [0.582, 4.106, 4.998], [5.344, 4.368, 2.978], [10.069, 6.604, 10.439], [9.966, 1.138, 5.698], [4.668, 0.438, 8.124], [2.813, 7.775, 10.908], [2.145, 1.917, 3.385], [4.702, 3.347, 10.509], [6.863, 1.292, 3.71], [6.455, 7.336, 5.298], [10.738, 9.698, 10.933]], "La": [[6.222, 0.253, 0.547], [9.423, 7.718, 6.611]], "O": [[2.237, 7.684, 2.149], [4.192, 1.702, 0.593], [10.084, 3.296, 6.23], [0.58, 0.411, 6.881], [5.53, 4.527, 0.932], [3.893, 2.937, 3.702], [4.746, 4.53, 6.467], [3.646, 5.512, 2.645], [8.452, 1.964, 4.648], [9.869, 10.358, 4.805], [1.509, 5.863, 4.376], [9.442, 2.79, 1.208], [1.317, 3.292, 0.087], [7.878, 8.709, 5.116], [4.84, 7.61, 1.093], [4.4, 10.433, 9.969], [6.259, 3.329, 4.647], [9.142, 0.311, 10.529], [7.793, 7.685, 2.345], [9.173, 8.343, 10.804], [8.318, 5.738, 0.503], [0.894, 8.669, 6.849], [0.113, 5.676, 6.529], [5.308, 8.705, 4.416], [2.251, 0.029, 4.293], [9.303, 6.268, 8.586], [7.541, 4.676, 2.805], [8.957, 3.381, 9.587], [2.793, 8.289, 4.706], [9.835, 4.624, 3.99], [2.114, 9.637, 0.468], [0.755, 7.884, 10.348], [6.703, 9.122, 10.449], [5.592, 6.211, 3.873], [0.469, 5.207, 9.464], [0.341, 2.78, 8.566], [9.992, 7.54, 3.893], [2.166, 10.523, 8.558], [1.979, 0.795, 1.805], [8.765, 1.047, 7.488], [2.246, 5.805, 0.315], [5.692, 7.11, 7.107], [6.168, 6.686, 9.607], [10.422, 9.734, 8.641], [7.669, 8.865, 7.923], [4.815, 9.679, 7.112], [6.614, 0.466, 8.979], [5.229, 0.707, 4.618], [3.206, 4.452, 9.448], [6.654, 2.465, 10.522], [1.336, 3.731, 2.998], [7.997, 4.023, 7.21], [6.502, 2.374, 2.134], [10.69, 6.011, 1.478], [5.692, 3.997, 8.886], [3.349, 1.851, 9.065], [2.245, 3.234, 6.152], [8.029, 6.054, 5.366], [0.471, 1.998, 4.54], [5.762, 1.931, 7.149], [2.911, 6.259, 7.213], [3.871, 9.694, 2.692], [7.527, 10.668, 2.671], [10.697, 9.672, 2.001], [3.464, 0.959, 6.497], [0.69, 0.627, 10.433], [3.86, 7.649, 9.263]], "Si": [[0.853, 9.995, 7.782], [1.772, 4.617, 10.221]], "Zr": [[1.644, 5.602, 2.357], [4.609, 5.647, 8.099], [6.844, 7.364, 0.437], [8.187, 4.049, 5.133], [1.874, 9.752, 2.656], [7.209, 2.624, 8.443], [7.755, 3.708, 0.89], [4.48, 2.764, 5.735], [8.947, 9.244, 3.41], [1.866, 1.879, 7.594], [3.996, 10.12, 5.077]]}}, "structure_relaxed_by_dft": {"cubic_cell_side_angstrom": 10.914, "positions_angstrom": {"Hf": [[10.423, 2.235, 10.508], [8.413, 10.46, 8.801], [2.728, 0.512, 10.71], [1.737, 7.034, 5.933], [4.171, 7.566, 3.011], [9.976, 4.437, 7.961], [5.723, 8.472, 8.679], [9.082, 6.114, 2.759], [0.59, 4.092, 4.981], [5.331, 4.342, 2.955], [10.036, 6.607, 10.406], [9.94, 1.136, 5.709], [4.655, 0.438, 8.123], [2.818, 7.753, 10.876], [2.131, 1.893, 3.372], [4.676, 3.33, 10.469], [6.843, 1.307, 3.713], [6.432, 7.299, 5.273], [10.75, 9.675, 0.006]], "La": [[6.208, 0.251, 0.576], [9.395, 7.752, 6.59]], "O": [[2.236, 7.642, 2.117], [4.18, 1.701, 0.623], [10.061, 3.291, 6.217], [0.589, 0.434, 6.887], [5.513, 4.524, 0.909], [3.885, 2.915, 3.683], [4.751, 4.528, 6.425], [3.636, 5.477, 2.63], [8.439, 1.951, 4.643], [9.838, 10.297, 4.867], [1.507, 5.845, 4.341], [9.43, 2.806, 1.219], [1.318, 3.282, 0.097], [7.825, 8.69, 5.079], [4.819, 7.596, 1.072], [4.394, 10.378, 9.962], [6.248, 3.305, 4.624], [9.136, 0.344, 10.533], [7.788, 7.683, 2.343], [9.163, 8.358, 10.754], [8.301, 5.735, 0.501], [0.889, 8.662, 6.82], [0.123, 5.672, 6.51], [5.244, 8.652, 4.429], [2.252, 0.04, 4.301], [9.275, 6.277, 8.55], [7.525, 4.663, 2.791], [8.921, 3.393, 9.584], [2.712, 8.308, 4.623], [9.82, 4.607, 3.973], [2.09, 9.6, 0.481], [0.762, 7.862, 10.312], [6.707, 9.107, 10.426], [5.584, 6.192, 3.83], [0.451, 5.202, 9.451], [0.329, 2.796, 8.558], [9.978, 7.523, 3.903], [2.181, 10.484, 8.551], [1.947, 0.77, 1.803], [8.746, 1.041, 7.506], [2.272, 5.782, 0.292], [5.696, 7.099, 7.095], [6.172, 6.669, 9.582], [10.397, 9.719, 8.62], [7.656, 8.852, 7.902], [4.804, 9.654, 7.103], [6.591, 0.451, 8.968], [5.217, 0.695, 4.624], [3.178, 4.419, 9.375], [6.618, 2.449, 10.488], [1.341, 3.71, 2.998], [7.978, 4.013, 7.189], [6.49, 2.371, 2.121], [10.661, 6.015, 1.471], [5.674, 3.99, 8.856], [3.353, 1.835, 9.077], [2.24, 3.229, 6.142], [8.023, 6.042, 5.331], [0.46, 1.983, 4.534], [5.747, 1.923, 7.133], [2.927, 6.266, 7.133], [3.871, 9.676, 2.664], [7.501, 10.652, 2.67], [10.67, 9.647, 2.016], [3.451, 0.965, 6.507], [0.704, 0.626, 10.391], [3.861, 7.594, 9.226]], "Si": [[0.861, 9.979, 7.767], [1.765, 4.599, 10.182]], "Zr": [[1.637, 5.569, 2.326], [4.603, 5.641, 8.068], [6.824, 7.337, 0.437], [8.176, 4.037, 5.117], [1.872, 9.69, 2.688], [7.193, 2.609, 8.419], [7.738, 3.701, 0.866], [4.466, 2.757, 5.716], [8.936, 9.237, 3.397], [1.866, 1.896, 7.606], [3.98, 10.099, 5.088]]}}, "run_times": ["melt and quench on the learned potential PET-MAD-S 1.6 (with VASP's single points, to correct its pressure), 6 runs (98 to 103 atoms): 4,898 to 7,955 s each on 4 vCPUs (Intel Xeon).", "r²SCAN+rVV10 relaxation in VASP, 6 runs (98 to 103 atoms): 522 to 1,287 s each on 16 vCPUs (AMD EPYC, Intel Xeon).", "r²SCAN response to a field in VASP, 4 runs (98 to 103 atoms): 1,494 to 4,942 s each on 16 vCPUs (AMD EPYC, Intel Xeon).", "r²SCAN+rVV10 force constants in VASP, 4 runs (98 to 103 atoms): 686 to 1,249 s each on 16 vCPUs (AMD EPYC, Intel Xeon).", "r²SCAN+rVV10 elastic constants in VASP, 6 runs (98 to 103 atoms): 1,291 to 2,009 s each on 16 vCPUs (AMD EPYC, Intel Xeon).", "HSE06 levels in VASP, 4 runs (98 to 103 atoms): 206 to 618 s each on 16 vCPUs (AMD EPYC, Intel Xeon).", "r²SCAN optical spectrum in VASP, 4 runs (98 to 103 atoms): 649 to 1,143 s each on 16 vCPUs (AMD EPYC, Intel Xeon)."]}